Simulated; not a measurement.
{"formula": "C10H13ClN4O5S2", "space_group": "P-1", "property": "refractive index and optical absorption", "method": {"name": "r²SCAN+rVV10 by independent particles, moved to HSE06's gap, without excitons, local fields, phonons or spin–orbit coupling", "program": "dft", "known_error": "In our tests on three crystals of molecules or rare-gas atoms the refractive index was 6 to 9% too high, partly because their relaxed cells are denser than the measured ones."}, "notes": ["Local fields, which are strong in a molecule or a molecular ion, would lower the index most along its bonds, and can halve the birefringence, though they hardly changed a carbonate's.", "The onsets rest on HSE06's gap, which is too narrow in such crystals, and leave out excitons, which lower a real edge and so take back much of that error, or reverse it. In our two tests, that gap lay 0.3 and 0.4 eV above the measured edge of absorption.", "The remaining notes are on the crystal's structure and ground state.", "In a crystal of molecules, the gap in r²SCAN+rVV10 was typically 35 to 45% narrower than by G₀W₀ in our tests."], "structure": {"cell": {"a": 7.91, "b": 8.689, "c": 10.921, "alpha": 86.9, "beta": 75.29, "gamma": 74.06}, "sites": [["C", "2i", 0.0823, 0.1256, 0.1625], ["C", "2i", 0.1179, 0.1407, 0.0302], ["C", "2i", 0.1457, 0.1915, 0.6088], ["C", "2i", 0.1805, 0.9904, 0.2123], ["C", "2i", 0.2521, 0.0266, 0.9503], ["C", "2i", 0.2864, 0.3928, 0.4897], ["C", "2i", 0.3151, 0.8751, 0.1331], ["C", "2i", 0.3541, 0.8933, 0.0019], ["C", "2i", 0.3832, 0.1159, 0.4165], ["C", "2i", 0.3976, 0.3457, 0.035], ["H", "2i", 0.0095, 0.2616, 0.6052], ["H", "2i", 0.1739, 0.2235, 0.6953], ["H", "2i", 0.1586, 0.4691, 0.4748], ["H", "2i", 0.1526, 0.9769, 0.314], ["H", "2i", 0.1542, 0.0643, 0.6073], ["H", "2i", 0.28, 0.5897, 0.8244], ["H", "2i", 0.2823, 0.0415, 0.8485], ["H", "2i", 0.3455, 0.7356, 0.7178], ["H", "2i", 0.2904, 0.4173, 0.1093], ["H", "2i", 0.3084, 0.4293, 0.5769], ["H", "2i", 0.3956, 0.4047, 0.4098], ["H", "2i", 0.3622, -0.0036, 0.4366], ["H", "2i", 0.4805, 0.1955, 0.1726], ["O", "2i", 0.0174, 0.4128, 0.2454], ["O", "2i", 0.0772, 0.7934, 0.605], ["O", "2i", 0.314, 0.6056, 0.2478], ["O", "2i", 0.4818, 0.2446, 0.713], ["O", "2i", 0.5005, 0.1369, 0.3206], ["N", "2i", 0.2598, 0.6648, 0.7515], ["N", "2i", 0.2783, 0.2276, 0.5006], ["N", "2i", 0.4081, 0.3902, 0.9185], ["N", "2i", 0.4941, 0.783, 0.9234], ["S", "2i", 0.0618, 0.7198, 0.7271], ["S", "2i", 0.4339, 0.7054, 0.1997], ["Cl", "2i", -0.0008, 0.3036, 0.9611]], "relaxed_in": "r²SCAN+rVV10", "starting_structure": "a measured one from the Crystallography Open Database"}, "values": {"refractive_index_at_long_wavelengths": 1.76, "electronic_permittivity": 3.1, "refractive_index_at_589_nm": 1.8, "refractive_index_at_589_nm_by_polarisation": {"at 29° from a": 1.59, "nearly perpendicular to the ab plane": 1.85, "at 45° from b": 1.95}, "birefringence_at_long_wavelengths": 0.303, "birefringence_at_589_nm": 0.356, "abbe_number": 23, "onset_of_direct_absorption_at_1_per_μm_eV": 4.33, "onset_above_band_gap_eV": 0.03, "onset_of_direct_absorption_at_10_per_μm_eV": 4.37, "direct_absorption_at_589_nm_per_μm": 0, "efficiency_of_an_ideal_solar_cell_0.5_μm_thick_by_direct_absorption_percent": 0.0}, "ground_state": {"method": "r²SCAN+rVV10", "program": "dft", "energy_above_hull_meV_per_atom": 270, "magnetic_order": "none"}, "notes_on_the_results": {"notes": ["Every transition is moved up by 0.85 eV, which makes the least direct gap 4.31 eV, as in HSE06. That is also its band gap, to within 0.02 eV.", "The transition across r²SCAN+rVV10's least direct gap, at Γ, is forbidden or nearly so: its Kane energy 2|p|²/m is under 0.01 eV. The first transition at that point whose mean Kane energy is 1 eV or more lies 0.82 eV higher. But absorption is strong just above that gap, so the transition across the least direct gap doesn't describe the edge.", "Some polarisation reaches 1 per μm at 4.32 eV, and at 5.07 eV all of them do, a spread of 0.76 eV. The first polarisation lies at 52° from b and the last at 31° from a, 89° apart.", "Up to 11 eV, the mean ε₂, smoothed by 0.1 eV, has peaks of 2.2 at 4.5 eV, 3.4 at 5.1 eV, 2.2 at 6.1 eV and 1.7 at 6.8 eV."]}, "run_times": {"this_property": ["HSE06 single point with band energies (70 atoms, 12 k-points, bands at 6 k-points): 54 s on 32 vCPUs (Intel Xeon).", "r²SCAN+rVV10 single point with independent-particle optics (70 atoms, 24 k-points, 291 bands, k·p interpolation between the k-points): 1.7 min on 16 vCPUs (Intel Xeon).", "r²SCAN+rVV10 single point with independent-particle optics (70 atoms, 24 k-points, 1 k-point for the optics, 98 empty bands): 38 s on 16 vCPUs (AMD EPYC).", "Together these used 67 vCPU-minutes."]}}